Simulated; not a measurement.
{"material": "Fm-3m PtSn₂(110) on C2/m TaTe₂(20-1)", "family": "joints between two conductors", "design": {"substrate": "TaTe2", "film": "PtSn2", "fit": 1}, "method": "One abrupt interface between two stoichiometric slabs in vacuum, at 0 K, with the film strained to the substrate. Indices are on the axes of each space group's standard setting. Each crystal was relaxed beforehand in r²SCAN+rVV10 in VASP. The learned potential PET-MAD ranked its faces and endings, and with D3 chose the arrangement, and but for magnetic metals and some other magnets set the film's thinning and inner displacements and each slab's far face, which DFT holds as they are. r²SCAN+rVV10 in our DFT code (PAW, 480 eV, dipole correction) relaxed up to 6 Å on each side of the interface, and the same atoms of each slab alone, for up to three pairs of endings. The values are those of the pair with the highest work of separation less the cost of its two cuts, which is the potential's less what the bare slabs gain in DFT.", "check_against_measurements": {"summary": "The works were compared with published values for 30 pairs. The 6 pairs of solid elements, whose values rest on estimated surface energies, were 0.27 J/m² off (root mean square), but the 24 of a metal on a carbide, nitride or boride, mostly measured as liquid drops and then raised by 28% (the median by which the solid metals' calculated surface energies exceed their liquids' measured surface tensions), were 1.3 J/m² too high on average, and their differences hardly beat predicting none (1.15 against 1.26 J/m²). The work functions of 41 faces, nearly all of elements, were 0.31 eV off, and 0.11 eV too low on average. Works between other compounds, and the distance, are unchecked. About a fifth of the library was added after this comparison: most of its magnets, ordered alloys and semimetals, every crystal of over 24 atoms, and those with Pr, Nd or a noble gas.", "properties": {"work of separation": {"bar": "missed, with an error in a change of 1.18 J/m², against a bar of 0.45 and 1.44 for predicting no change", "least_change_taken_as_resolved": "1.45 J/m²"}, "contact potential": {"bar": "missed, with an error in a change of 0.41 eV, against a bar of 0.30 and 0.82 for predicting no change", "least_change_taken_as_resolved": "0.45 eV"}}}, "warnings": ["Nothing tests how far the two crystals would react in time, or whether this interface could be grown. Other faces, endings or oxygen contents can give very different values."], "substrate": {"formula": "TaTe2", "space_group": "C2/m", "lattice_lengths_A": [14.91, 3.671, 9.456], "face": "(20-1)", "cells_in_the_ending": 1, "outer_planes_before_relaxing": "Te₂, Te at 0.6 Å, Ta₃ at 2.0 Å", "on_the_relaxed_bare_face": "each element's outermost atom lies at a depth of 0.0 Å for Te and 2.0 Å for Ta", "bare_work_function_eV": 4.99}, "film": {"formula": "PtSn2", "space_group": "Fm-3m", "lattice_lengths_A": [6.455, 6.455, 6.455], "face": "(110)", "cells_in_the_ending": 1, "outer_planes_before_relaxing": "PtSn₂, PtSn₂ at 2.3 Å", "on_the_relaxed_bare_face": "each element's outermost atom lies at a depth of 0.0 Å for Sn and 0.3 Å for Pt", "note": "The lattice lengths are the unstrained crystal's, and the bare levels the strained film's.", "bare_work_function_eV": 4.39}, "fit": "5 cells of PtSn₂(110) on 4 of TaTe₂(20-1), with [1-11] along [132], in 142.1 Å² and 162 atoms; the film is strained by −0.3% and −3.3% in the plane and +2.3% along its normal", "values": {"work_of_separation_J_per_m2": 0.46, "shortest_distance_across_A": 2.94, "contact_potential_eV": -0.6}, "standard_errors": {}, "definitions": {"work_of_separation_J_per_m2": "The energy to part the interface into two relaxed slabs, with the film still strained.", "shortest_distance_across_A": "The shortest distance between an atom of the substrate and one of the film.", "contact_potential_eV": "The film's work function less the substrate's, on the bare faces that join."}, "search": ["the learned potential PET-MAD, with D3's dispersion, relaxed 32 placings, and has a work of separation of 0.61 J/m² for this one", "TaTe₂ ends, before relaxing and in one cell of its face, in Te₂, Te at 0.6 Å, Ta₃ at 2.0 Å", "PtSn₂ ends, before relaxing and in one cell of its face, in PtSn₂, PtSn₂ at 2.3 Å"], "other_endings": [], "bonding": "shortest distance across 2.94 Å (Pt–Te, the film's atom first); contacts within 1.17 times their covalent radii and 0.7 Å of both atoms' shortest: Pt–Te 0.7 per nm² at 2.94 Å, Sn–Te 0.7 per nm² at 3.20 Å", "structure": {"cell_A": [[5.506, 9.676, 0.0], [-9.177, 9.676, 0.0], [0.0, 0.0, 38.4]], "symbols": "Te Te Te Ta Ta Ta Te Te Te Te Te Te Ta Ta Ta Te Te Te Te Te Te Ta Ta Ta Te Te Te Te Te Te Ta Ta Ta Te Te Te Te Te Te Ta Ta Ta Te Te Te Te Te Te Ta Ta Ta Te Te Te Te Te Te Ta Ta Ta Te Te Te Te Te Te Ta Ta Ta Te Te Te Pt Sn Sn Pt Sn Sn Pt Sn Sn Pt Sn Sn Pt Sn Sn Pt Sn Sn Pt Sn Sn Pt Sn Sn Pt Sn Sn Pt Sn Sn Pt Sn Sn Pt Sn Sn Pt Sn Sn Pt Sn Sn Pt Sn Sn Pt Sn Sn Pt Sn Sn Pt Sn Sn Pt Sn Sn Pt Sn Sn Pt Sn Sn Pt Sn Sn Pt Sn Sn Pt Sn Sn Pt Sn Sn Pt Sn Sn Pt Sn Sn Pt Sn Sn Pt Sn Sn Pt Sn Sn", "substrate_atoms": 72, "positions_from_the_learned_potential_A": [[-7.35, 8.56, 6.52], [-3.68, 15.16, 6.56], [-1.85, 11.82, 7.02], [-3.68, 18.92, 8.43], [-1.84, 16.14, 8.49], [-3.68, 13.37, 8.55], [-3.68, 10.79, 9.93], [-3.68, 17.11, 10.4], [-1.84, 14.06, 10.46], [-1.82, 11.76, 13.28], [-7.35, 8.63, 13.26], [-3.67, 15.08, 13.89], [-3.58, 12.51, 15.23], [-5.74, 9.67, 15.26], [-1.8, 16.6, 15.36], [-1.79, 14.0, 16.88], [-3.64, 10.6, 17.04], [-3.63, 17.32, 17.25], [-3.68, 8.56, 6.52], [-0.01, 15.16, 6.56], [1.83, 11.82, 7.02], [-5.51, 9.24, 8.43], [-3.68, 6.46, 8.49], [-0.01, 13.37, 8.55], [-0.01, 10.79, 9.93], [-5.51, 7.43, 10.4], [-3.68, 4.38, 10.46], [1.79, 11.75, 13.35], [-3.66, 8.76, 13.48], [-0.09, 14.97, 13.79], [-0.07, 12.42, 15.28], [-1.53, 9.78, 15.27], [-3.88, 6.83, 15.27], [-3.7, 4.31, 16.78], [0.0, 10.74, 17.4], [-5.52, 7.65, 17.26], [3.66, 8.56, 6.52], [1.83, 5.48, 6.56], [-5.52, 11.82, 7.02], [1.83, 9.24, 8.43], [3.66, 6.46, 8.49], [1.83, 3.7, 8.55], [-7.35, 10.79, 9.93], [1.83, 7.43, 10.4], [-5.51, 14.06, 10.46], [-5.46, 11.74, 13.32], [3.67, 8.78, 13.53], [1.91, 5.35, 13.81], [-7.26, 12.47, 15.22], [-8.9, 9.68, 15.29], [3.63, 6.92, 15.41], [-5.46, 14.01, 16.79], [-7.32, 10.77, 17.27], [1.77, 7.64, 17.32], [-0.01, 8.56, 6.52], [-1.84, 5.48, 6.56], [-0.01, 2.15, 7.02], [-1.84, 9.24, 8.43], [-0.01, 6.46, 8.49], [-1.84, 3.7, 8.55], [3.66, 10.79, 9.93], [-1.84, 7.43, 10.4], [-0.01, 4.38, 10.46], [0.03, 2.1, 13.36], [0.01, 8.67, 13.24], [-1.85, 5.42, 13.85], [-1.88, 2.86, 15.21], [1.57, 9.68, 15.32], [0.14, 6.93, 15.28], [0.03, 4.38, 16.68], [3.7, 10.65, 17.05], [-1.85, 7.57, 17.02], [2.0, 11.53, 31.61], [-2.18, 4.31, 31.87], [-0.8, 1.33, 31.88], [5.3, 9.59, 29.39], [2.62, 10.06, 29.48], [1.38, 12.99, 29.48], [2.0, 11.52, 27.13], [-2.16, 4.28, 27.13], [-0.81, 1.35, 27.13], [5.3, 9.59, 24.8], [2.61, 10.09, 24.8], [1.39, 12.96, 24.8], [1.99, 11.51, 22.54], [-2.19, 4.25, 22.45], [-0.82, 1.4, 22.51], [5.3, 9.6, 20.4], [2.62, 10.18, 20.1], [1.4, 13.01, 19.82], [-6.08, 7.66, 31.61], [-4.75, 10.11, 31.87], [-3.37, 7.13, 31.88], [-2.77, 5.72, 29.39], [-5.46, 6.19, 29.48], [-6.69, 9.12, 29.48], [-6.08, 7.65, 27.13], [-4.73, 10.09, 27.13], [-3.38, 7.16, 27.13], [-2.77, 5.72, 24.8], [-5.47, 6.22, 24.8], [-6.69, 9.09, 24.8], [-6.06, 7.61, 22.53], [-4.71, 10.06, 22.5], [-3.36, 7.18, 22.48], [-2.75, 5.73, 20.32], [-5.43, 6.21, 20.13], [-6.68, 9.12, 20.16], [0.53, 3.79, 31.61], [1.86, 6.24, 31.87], [-5.94, 12.94, 31.88], [-5.34, 11.53, 29.39], [1.15, 2.32, 29.48], [-0.08, 5.25, 29.48], [0.53, 3.78, 27.13], [1.88, 6.22, 27.13], [-5.95, 12.96, 27.13], [-5.34, 11.52, 24.8], [1.14, 2.35, 24.8], [-0.08, 5.22, 24.8], [0.51, 3.82, 22.55], [1.84, 6.23, 22.38], [-5.97, 13.01, 22.49], [-5.35, 11.53, 20.37], [1.12, 2.37, 20.12], [-0.1, 5.15, 19.92], [-2.04, 9.59, 31.61], [-0.71, 12.05, 31.87], [0.67, 9.07, 31.88], [1.27, 7.66, 29.39], [-1.42, 8.13, 29.48], [-2.65, 11.05, 29.48], [-2.04, 9.59, 27.13], [-0.69, 12.02, 27.13], [0.65, 9.09, 27.13], [1.26, 7.65, 24.8], [-1.43, 8.15, 24.8], [-2.65, 11.03, 24.8], [-2.01, 9.61, 22.54], [-0.68, 12.06, 22.34], [0.67, 9.08, 22.4], [1.31, 7.66, 20.07], [-1.43, 8.17, 20.05], [-2.66, 11.0, 20.05], [-4.61, 15.4, 31.61], [-3.28, 17.85, 31.87], [-1.9, 14.87, 31.88], [-1.3, 13.46, 29.39], [-3.99, 13.94, 29.48], [3.95, 7.18, 29.48], [-4.61, 15.39, 27.13], [-3.26, 17.83, 27.13], [-1.92, 14.9, 27.13], [-1.31, 13.46, 24.8], [-4.0, 13.96, 24.8], [3.96, 7.16, 24.8], [-4.63, 15.4, 22.55], [-3.23, 17.79, 22.52], [-1.96, 14.85, 22.37], [-1.36, 13.49, 20.06], [-4.12, 13.95, 19.89], [4.04, 7.13, 20.17]], "relaxed_positions_A": [[-7.35, 8.56, 6.52], [-3.68, 15.16, 6.56], [-1.85, 11.82, 7.02], [-3.68, 18.92, 8.43], [-1.84, 16.14, 8.49], [-3.68, 13.37, 8.55], [-3.68, 10.79, 9.93], [-3.68, 17.11, 10.4], [-1.84, 14.06, 10.46], [-1.82, 11.63, 13.33], [-7.37, 8.48, 13.22], [-3.71, 14.95, 13.86], [-3.57, 12.44, 15.29], [-5.89, 9.56, 15.28], [-1.86, 16.46, 15.32], [-1.8, 13.91, 16.91], [-3.69, 10.48, 17.04], [-3.63, 17.19, 17.29], [-3.68, 8.56, 6.52], [-0.01, 15.16, 6.56], [1.83, 11.82, 7.02], [-5.51, 9.24, 8.43], [-3.68, 6.46, 8.49], [-0.01, 13.37, 8.55], [-0.01, 10.79, 9.93], [-5.51, 7.43, 10.4], [-3.68, 4.38, 10.46], [1.8, 11.61, 13.38], [-3.69, 8.66, 13.5], [-0.04, 14.86, 13.83], [-0.05, 12.32, 15.31], [-1.5, 9.6, 15.31], [-3.72, 6.73, 15.26], [-3.71, 4.2, 16.81], [-0.03, 10.66, 17.45], [-5.51, 7.49, 17.2], [3.66, 8.56, 6.52], [1.83, 5.48, 6.56], [-5.52, 11.82, 7.02], [1.83, 9.24, 8.43], [3.66, 6.46, 8.49], [1.83, 3.7, 8.55], [-7.35, 10.79, 9.93], [1.83, 7.43, 10.4], [-5.51, 14.06, 10.46], [-5.49, 11.66, 13.38], [3.65, 8.62, 13.6], [1.86, 5.23, 13.86], [-7.35, 12.36, 15.26], [-8.83, 9.57, 15.3], [3.63, 6.77, 15.46], [-5.49, 13.89, 16.83], [-7.33, 10.68, 17.37], [1.75, 7.51, 17.38], [-0.01, 8.56, 6.52], [-1.84, 5.48, 6.56], [-0.01, 2.15, 7.02], [-1.84, 9.24, 8.43], [-0.01, 6.46, 8.49], [-1.84, 3.7, 8.55], [3.66, 10.79, 9.93], [-1.84, 7.43, 10.4], [-0.01, 4.38, 10.46], [-0.0, 1.96, 13.35], [-0.0, 8.5, 13.25], [-1.83, 5.26, 13.79], [-1.87, 2.75, 15.25], [1.45, 9.55, 15.37], [0.03, 6.8, 15.33], [-0.01, 4.27, 16.76], [3.67, 10.51, 17.05], [-1.88, 7.47, 17.17], [1.97, 11.57, 31.84], [-2.2, 4.35, 32.1], [-0.83, 1.37, 32.11], [5.28, 9.63, 29.61], [2.59, 10.11, 29.7], [1.36, 13.03, 29.7], [1.97, 11.56, 27.36], [-2.19, 4.32, 27.36], [-0.84, 1.39, 27.36], [5.28, 9.63, 25.02], [2.58, 10.13, 25.02], [1.36, 13.0, 25.02], [1.96, 11.55, 22.8], [-2.23, 4.29, 22.63], [-0.86, 1.44, 22.72], [5.27, 9.64, 20.63], [2.57, 10.26, 20.27], [1.39, 13.07, 19.95], [-6.11, 7.7, 31.84], [-4.77, 10.15, 32.1], [-3.4, 7.17, 32.11], [-2.8, 5.76, 29.61], [-5.49, 6.24, 29.7], [-6.72, 9.16, 29.7], [-6.1, 7.69, 27.36], [-4.76, 10.13, 27.36], [-3.41, 7.2, 27.36], [-2.8, 5.76, 25.02], [-5.49, 6.26, 25.02], [-6.72, 9.13, 25.02], [-6.09, 7.65, 22.8], [-4.74, 10.11, 22.68], [-3.38, 7.23, 22.68], [-2.79, 5.78, 20.53], [-5.51, 6.3, 20.29], [-6.71, 9.11, 20.31], [0.5, 3.83, 31.84], [1.83, 6.28, 32.1], [-5.97, 12.98, 32.11], [-5.37, 11.57, 29.61], [1.12, 2.36, 29.7], [-0.11, 5.29, 29.7], [0.5, 3.82, 27.36], [1.85, 6.26, 27.36], [-5.98, 13.0, 27.36], [-5.37, 11.56, 25.02], [1.11, 2.39, 25.02], [-0.11, 5.26, 25.02], [0.47, 3.86, 22.79], [1.82, 6.28, 22.57], [-6.01, 13.04, 22.68], [-5.39, 11.57, 20.58], [1.07, 2.42, 20.28], [-0.11, 5.19, 20.16], [-2.07, 9.63, 31.84], [-0.74, 12.09, 32.1], [0.64, 9.11, 32.11], [1.24, 7.7, 29.61], [-1.45, 8.17, 29.7], [-2.68, 11.09, 29.7], [-2.07, 9.63, 27.36], [-0.72, 12.06, 27.36], [0.63, 9.13, 27.36], [1.24, 7.69, 25.02], [-1.46, 8.19, 25.02], [-2.68, 11.07, 25.02], [-2.04, 9.67, 22.81], [-0.69, 12.09, 22.53], [0.64, 9.12, 22.58], [1.28, 7.7, 20.28], [-1.46, 8.25, 20.25], [-2.67, 11.03, 20.22], [-4.64, 15.44, 31.84], [-3.31, 17.89, 32.1], [-1.93, 14.91, 32.11], [-1.33, 13.5, 29.61], [-4.02, 13.98, 29.7], [3.93, 7.22, 29.7], [-4.64, 15.43, 27.36], [-3.29, 17.87, 27.36], [-1.94, 14.94, 27.36], [-1.33, 13.5, 25.02], [-4.03, 14.0, 25.02], [3.93, 7.2, 25.02], [-4.66, 15.43, 22.8], [-3.26, 17.82, 22.71], [-1.98, 14.89, 22.58], [-1.37, 13.53, 20.3], [-4.12, 14.0, 20.12], [4.01, 7.16, 20.34]], "largest_force_eV_per_A": 0.078}, "run_times": ["structure search with the learned potential PET-MAD and D3 (162 atoms): 213 s on 16 vCPUs (AMD EPYC).", "r²SCAN+rVV10 relaxation of a slab in our DFT code, 3 runs (72 to 162 atoms): 117 to 1,034 s each on 16 vCPUs (AMD EPYC).", "r²SCAN+rVV10 single point of a slab in our DFT code (162 atoms): 339 s on 60 vCPUs (Intel Xeon).", "r²SCAN+rVV10 single point of a slab in our DFT code, 2 runs (72 to 90 atoms): 105 to 275 s each on 16 vCPUs (AMD EPYC, Intel Xeon)."]}